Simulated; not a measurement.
{"formula": "BaPd2GaSb", "space_group": "P4/nmm", "property": "electric field gradients and quadrupole couplings", "method": {"name": "r²SCAN", "program": "our DFT code", "known_error": "In our tests on 74 crystals, 83 quadrupole couplings of various elements lay typically 10% from the measured ones, and within 25% four times in five, though small ones can be far off."}, "notes": ["The gradients are for atoms at rest. Vzz is the tensor's principal value of largest size. A coupling is the size of eQVzz/h, for the isotope's tabulated quadrupole moment Q (Stone, IAEA, INDC(NDS)-0833, 2021). A site's number counts its element's sites in the structure's order.", "Spin–orbit coupling is left out, which can move the gradients at and beside Sb. In our tests it moved some heavy elements' by next to nothing, and Bi's in Bi₂Se₃ by over half."], "caution": "Some of these results are doubtful; see the notes after them.", "structure": {"origin_choice": 2, "cell": {"a": 4.703, "c": 10.373}, "sites": [["Ba", "2c", 0.25, 0.25, 0.2489], ["Pd", "2a", 0.75, 0.25, 0], ["Pd", "2c", 0.25, 0.25, 0.6003], ["Ga", "2b", 0.75, 0.25, 0.5], ["Sb", "2c", 0.25, 0.25, 0.8671]], "relaxed_in": "r²SCAN", "starting_structure": "a calculated one from the Open Quantum Materials Database"}, "values": {"sites": {"Ba": {"Vzz_1e21_V_per_m2": -3.12, "asymmetry": 0.0, "isotope": "137Ba", "quadrupole_coupling_size_MHz": 17.8, "highest_NQR_line_MHz": 8.9}, "Pd1": {"Vzz_1e21_V_per_m2": 2.49, "asymmetry": 0.0, "isotope": "105Pd", "quadrupole_coupling_size_MHz": 39.8, "highest_NQR_line_MHz": 11.9}, "Pd2": {"Vzz_1e21_V_per_m2": -2.92, "asymmetry": 0.0, "isotope": "105Pd", "quadrupole_coupling_size_MHz": 46.5, "highest_NQR_line_MHz": 14.0}, "Ga": {"Vzz_1e21_V_per_m2": 7.54, "asymmetry": 0.0, "isotope": "69Ga", "quadrupole_coupling_size_MHz": 31.2, "highest_NQR_line_MHz": 15.6}, "Sb": {"Vzz_1e21_V_per_m2": 9.42, "asymmetry": 0.0, "Vzz_axis": "along c (towards a neighbouring Pd)", "isotope": "121Sb", "quadrupole_coupling_size_MHz": 124, "highest_NQR_line_MHz": 37.1}}}, "ground_state": {"method": "r²SCAN", "program": "our DFT code", "energy_above_hull_meV_per_atom": 90, "magnetic_order": "none"}, "notes_on_the_results": {"notes": ["By Löwdin's projections, Sb's p orbital along the axis of Vzz holds 1.11 electrons, and the two across it 1.19 each on average. These counts move charge from anions to cations, so they compare only between sites with like neighbours, and to about 0.03 electron. In our tests an imbalance of under 0.2 electron followed the gradient poorly.", "The gradient at Pd1 and Pd2 is what is left of large parts that cancel. In our repeats of gradients over 0.3 × 10²¹ V/m² that passed our other checks, our DFT code's and VASP's sizes differed by over a quarter at 3 of 36 sites of Pd and 12 of 55 of Pt.", "At Ba, Pd1, Pd2 and Ga, a coarser mesh of k-points may change the gradient by up to a quarter, or by 0.04 × 10²¹ V/m² where it is small."]}, "run_times": {"this_property": ["Our DFT code, r²SCAN single point with electric field gradients (10 atoms, 1,690 k-points): 18 s on 16 vCPUs (AMD EPYC).", "Our DFT code, r²SCAN single point with electric field gradients (10 atoms, 784 k-points): 40 s on 4 vCPUs (AMD EPYC).", "Our DFT code, r²SCAN single point (10 atoms, 384 k-points): 36 s on 4 vCPUs (Intel Xeon).", "Together these used 9.9 vCPU-minutes."]}}